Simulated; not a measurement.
{"formula": "ScMg6Ag", "space_group": "P4/mmm", "property": "Bader charges", "method": {"name": "r²SCAN, with Bader's analysis of the density", "program": "our DFT code", "known_error": "In our tests on over 100 crystals, our DFT code's and VASP's mean charges of an element differed by 0.01 e in the median, and by about 0.3 e at most, in perchlorates, where our DFT code's match a calculation with all the electrons."}, "notes": ["Sites are numbered by element in the order of the structure's list, and are given only where an element's atoms differ by 0.05 e or more.", "A Bader charge is not an oxidation state: in a salt it's usually smaller, and in an alloy it also counts how the atoms share the space.", "Our own script averages the atoms' charges, and gives any maximum of the density on a bond between two like atoms of a non-metal or metalloid to those atoms.", "Electrons between the atoms, as in an electride, count as an atom's unless the density has a maximum there."], "caution": "The crystal's structure or ground state is in some doubt; see the notes after the results.", "values": {"mean_charges_e": {"Sc": 0.88, "Mg": 0.43, "Ag": -3.49}, "charges_of_unlike_sites_e": {"Mg1": 0.76, "Mg2": 0.4, "Mg3": 0.36}, "mean_basin_volumes_Å3": {"Sc": 18.8, "Mg": 17.0, "Ag": 49.0}}, "structure": {"cell": {"a": 4.701, "c": 7.696}, "sites": [["Sc", "1a", 0, 0, 0], ["Mg", "1c", 0.5, 0.5, 0], ["Mg", "1d", 0.5, 0.5, 0.5], ["Mg", "4i", 0, 0.5, 0.2703], ["Ag", "1b", 0, 0, 0.5]], "relaxed_in": "r²SCAN", "starting_structure": "a calculated one from the Alexandria database"}, "ground_state": {"method": "r²SCAN", "program": "our DFT code", "energy_above_hull_meV_per_atom": 39, "magnetic_order": "none"}, "notes_on_the_results": {"notes": ["The remaining notes are on the crystal's structure and ground state.", "The crystal's relaxation moved far from the starting structure."]}, "run_times": {"this_property": ["Our DFT code, r²SCAN single point with Bader charges (8 atoms, 512 k-points): 16 s on 4 vCPUs (AMD EPYC)."]}}